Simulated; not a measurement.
{"formula": "MgSnAsP", "space_group": "Cc", "property": "Seebeck coefficient against doping and temperature", "of": {"carriers": "electrons"}, "method": {"name": "Boltzmann equation at a constant relaxation time, on HSE06's bands with spin–orbit coupling, as our own script fitted them to its levels and r²SCAN's", "program": "The DFT code and BoltzTraP2 26.3.1", "known_error": "In our only tests with gaps over 1 eV in r²SCAN, on three oxides and TiCoSb, whose gaps reach 2.2 eV, it fell short of all 14 measured coefficients, typically by a third."}, "notes": ["BoltzTraP2 interpolated the bands from 437 k-points that symmetry leaves distinct, and misses further points near the edges by about 1 meV.", "Each mass is that of one parabolic band with as many electrons and the same conductivity or Seebeck coefficient.", "The values without an axis are for grains of all orientations side by side. In so low a symmetry the axes are the conductivity's principal ones, which are found anew at each doping and temperature.", "While one sign of carrier conducts, the coefficient depends on how the relaxation time changes with energy, and not on its length. The second set of values has scattering in proportion to the density of states, which in doped crystals missed measurements by more, nearly always falling short, and sometimes had the wrong sign.", "Doping only moves the Fermi level in the static crystal's bands, which is crude at 10²¹ per cm³. Phonon drag and polarons are left out, and whether the crystal can be so doped or so heated isn't calculated.", "The remaining notes are on the crystal's structure and ground state.", "The gap in r²SCAN+rVV10 is typically 20 to 30% too narrow, by our tests."], "caution": "Some of these results are doubtful; see the notes after them.", "structure": {"cell": {"a": 8.455, "b": 8.457, "c": 7.181, "beta": 125.78}, "sites": [["Mg", "4a", 0, 0.1332, 0], ["Sn", "4a", 0.0102, 0.3784, 0.5001], ["As", "4a", 0.131, 0.1234, 0.7495], ["P", "4a", 0.1301, 0.3782, 0.2507]], "relaxed_in": "r²SCAN+rVV10", "starting_structure": "a calculated one from the Open Quantum Materials Database"}, "values": {"net_doping_per_cm3": [1e+18, 1e+19, 1e+20, 1e+21], "seebeck_coefficient_microvolt_per_K": {"300 K": [-239, -85, -55, null], "600 K": [-334, -160, -117, null], "900 K": [-436, -259, -182, null]}, "seebeck_coefficient_with_scattering_by_density_of_states_microvolt_per_K": {"300 K": [-188, -47, 51, null], "600 K": [-271, -96, 26, null], "900 K": [-334, -149, -8, null]}, "seebeck_coefficient_by_axis_microvolt_per_K": {"best conducting": {"300 K": [-238, -85, -54, null], "600 K": [-334, -159, -118, null], "900 K": [-434, -258, -185, null]}, "second": {"300 K": [-239, -85, -57, null], "600 K": [-335, -161, -120, null], "900 K": [-439, -263, -188, null]}, "third": {"300 K": [-239, -85, -53, null], "600 K": [-334, -160, -113, null], "900 K": [-433, -255, -172, null]}}, "conductivity_over_relaxation_time_1e18_per_ohm_m_s": {"300 K": [0.2, 1.8, 11, null], "600 K": [0.18, 1.6, 10, null], "900 K": [0.14, 1.3, 8.8, null]}, "conductivity_over_relaxation_time_by_axis_1e18_per_ohm_m_s": {"best conducting": {"300 K": [0.21, 1.9, 12, null], "600 K": [0.19, 1.7, 11, null], "900 K": [0.15, 1.4, 9.3, null]}, "second": {"300 K": [0.19, 1.8, 11, null], "600 K": [0.17, 1.6, 10, null], "900 K": [0.14, 1.3, 9.0, null]}, "third": {"300 K": [0.19, 1.7, 10, null], "600 K": [0.17, 1.5, 9.5, null], "900 K": [0.13, 1.2, 8.1, null]}}, "undoped_seebeck_coefficient_microvolt_per_K": {"900 K": -566}, "undoped_seebeck_coefficient_with_scattering_by_density_of_states_microvolt_per_K": {"900 K": -932}, "undoped_seebeck_coefficient_by_axis_microvolt_per_K": {"best conducting": {"900 K": -443}, "second": {"900 K": -603}, "third": {"900 K": -684}}, "undoped_conductivity_over_relaxation_time_1e18_per_ohm_m_s": {"900 K": 0.00011}, "undoped_conductivity_over_relaxation_time_by_axis_1e18_per_ohm_m_s": {"best conducting": {"900 K": 0.00013}, "second": {"900 K": 0.00011}, "third": {"900 K": 0.0001}}, "undoped_carriers_of_each_sign_per_cm3": {"900 K": 630000000000000.0}, "fermi_level_above_the_conduction_band_bottom_eV": {"300 K": [0.0, 0.11, 0.39, null], "600 K": [-0.07, 0.09, 0.34, null], "900 K": [-0.17, 0.02, 0.27, null]}, "conductivity_mass_in_electron_masses": {"300 K": [0.14, 0.16, 0.25, null], "600 K": [0.16, 0.17, 0.28, null], "900 K": [0.2, 0.22, 0.32, null]}, "seebeck_mass_in_electron_masses": {"300 K": [0.13, 0.14, 0.4, null], "600 K": [0.14, 0.16, 0.47, null], "900 K": [0.21, 0.24, 0.59, null]}, "highest_power_factor_over_relaxation_time_1e10_W_per_m_K2_s": {"300 K": 16, "600 K": 51, "900 K": 86}, "doping_at_that_power_factor_per_cm3": {"300 K": 4e+20, "600 K": 6e+20, "900 K": 8e+20}, "seebeck_coefficient_at_that_power_factor_microvolt_per_K": {"300 K": -70, "600 K": -115, "900 K": -139}, "with_a_coefficient_of_at_least_100_microvolt_per_K": {"highest_power_factor_over_relaxation_time_1e10_W_per_m_K2_s": {"300 K": 1.4}, "doping_at_that_power_factor_per_cm3": {"300 K": 4e+18}, "seebeck_coefficient_at_that_power_factor_microvolt_per_K": {"300 K": -134}}, "gap_of_these_bands_eV": 1.69}, "ground_state": {"method": "r²SCAN+rVV10", "program": "dft", "energy_above_hull_meV_per_atom": 2, "magnetic_order": "none"}, "notes_on_the_results": {"notes": ["The bands are r²SCAN's, corrected by a fit to HSE06's own levels at 56 k-points. Near the edges the fit misses a point that is left out of it by about 2 meV, on average.", "The bands have a gap of 1.69 eV, against a gap of 1.36 eV in r²SCAN with spin–orbit coupling.", "Within 0.3 eV of their bottom, the conduction bands have minima at Γ (one valley).", "The undoped values hang on the gap, and the coefficient above all on the assumption that electrons and holes have the same relaxation time. At 900 K they hold only for a perfect crystal, since a real one's defects can outnumber so few carriers. At 900 K the coefficient can be tens of μV/K off, since the sums count no state over 18 kT from the Fermi level. At 300 and 600 K the gap is too wide for the sums to give them.", "A null Seebeck coefficient at one doping is where the Fermi level would lie over 0.5 eV beyond the gap, which wasn't calculated.", "The highest power factor is sought among the dopings of 10¹⁷ to 10²¹ per cm³ that give the coefficient the carriers' own sign, and leave the Fermi level within 0.5 eV of the gap. At 300, 600 and 900 K it is still rising at one of those limits. At 300 K its coefficient is under 100 μV/K in size, so the carriers' own conduction of heat would leave a poor thermoelectric."]}, "run_times": {"this_property": ["r²SCAN single point, 2 runs (8 atoms): 8 s (48 k-points) and 18 s (200 k-points) on 4 vCPUs (AMD EPYC).", "r²SCAN single point with band energies, 2 runs (8 atoms, 48 k-points): 11 s (bands at 20 k-points) and 23 s (bands at 106 k-points) on 4 vCPUs (AMD EPYC).", "r²SCAN+SOC single point with band energies, 8 runs (8 atoms, 48 k-points): from 10 s (bands at 8 k-points) to 43 s (bands at 91 k-points) on 16 vCPUs, summing to 3.5 min.", "Gaussian-process model of a hybrid's correction to the bands, 3 runs: 3 to 5 s each on 4 vCPUs (AMD EPYC), summing to 11 s.", "HSE06+SOC single point with band energies, 2 runs (8 atoms, 16 k-points, light settings): 3.4 min (bands at 20 k-points) and 5.1 min (bands at 28 k-points) on 16 vCPUs (Intel Xeon).", "BoltzTraP2, band interpolation and Boltzmann transport (8 atoms, 16 bands, 437 irreducible k-points): 25 s on 4 vCPUs (Intel Xeon).", "BoltzTraP2, band interpolation and search for valleys (8 atoms, 16 bands, 437 irreducible k-points): 19 s on 4 vCPUs (Intel Xeon).", "Together these used 3.3 vCPU-hours."]}}